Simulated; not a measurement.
{"formula": "CaV2O2F8", "space_group": "C2/m", "property": "electric field gradients and quadrupole couplings", "method": {"name": "r²SCAN+rVV10", "program": "dft", "known_error": "In our tests on 74 crystals, 83 quadrupole couplings of various elements lay typically 10% from the measured ones, and within 25% four times in five, though small ones can be far off."}, "notes": ["The gradients are for atoms at rest. Vzz is the tensor's principal value of largest size. A coupling is the size of eQVzz/h, for the isotope's tabulated quadrupole moment Q (Stone, IAEA, INDC(NDS)-0833, 2021). A site's number counts its element's sites in the structure's order.", "The remaining notes are on the crystal's structure and ground state.", "In our tests on thirteen oxides of pentavalent V, the gap in r²SCAN was from 13% narrower than the measured one to 30% wider, and more often wider."], "values": {"sites": {"Ca": {"Vzz_1e21_V_per_m2": 2.0, "asymmetry": 0.47, "isotope": "43Ca", "quadrupole_coupling_size_MHz": 1.97, "highest_NQR_line_MHz": 0.413}, "V": {"Vzz_1e21_V_per_m2": -2.08, "asymmetry": 0.66, "Vzz_axis": "along c (towards a neighbouring O)", "isotope": "51V", "quadrupole_coupling_size_MHz": 2.61, "highest_NQR_line_MHz": 0.534}, "O": {"Vzz_1e21_V_per_m2": -1.73, "asymmetry": 0.35, "isotope": "17O", "quadrupole_coupling_size_MHz": 1.07, "highest_NQR_line_MHz": 0.315}, "F1": {"Vzz_1e21_V_per_m2": 8.2, "asymmetry": 0.07}, "F2": {"Vzz_1e21_V_per_m2": 8.76, "asymmetry": 0.41}, "F3": {"Vzz_1e21_V_per_m2": 9.24, "asymmetry": 0.3}}}, "structure": {"cell": {"a": 7.203, "b": 7.286, "c": 7.346, "beta": 114.72}, "sites": [["Ca", "2a", 0, 0, 0], ["V", "4i", 0.3471, 0, 0.7496], ["O", "4i", 0.3286, 0, 0.5317], ["F", "4i", 0.0877, 0, 0.7233], ["F", "4i", 0.3722, 0, 0.0897], ["F", "8j", 0.1428, 0.2565, 0.1939]], "relaxed_in": "r²SCAN+rVV10", "starting_structure": "a guess, made by putting other elements into another crystal's structure, and relaxing or resizing it with learned potentials"}, "ground_state": {"method": "r²SCAN+rVV10", "program": "dft", "energy_above_hull_meV_per_atom": 0, "magnetic_order": "none"}, "notes_on_the_results": {"notes": ["By Löwdin's projections, V's d orbitals hold 3.08 electrons, and dxy + dx²−y² − (dxz + dyz)/2 − dz² is −0.52, with z along the axis of Vzz. These counts move charge from anions to cations, so they compare only between sites with like neighbours, and to about 0.03 electron. A positive imbalance makes Vzz more positive, but uneven p orbitals, which aren't counted, often outweigh it."]}, "run_times": {"this_property": ["r²SCAN+rVV10 single point with electric field gradients (13 atoms, 243 k-points): 6 s on 16 vCPUs (AMD EPYC).", "r²SCAN+rVV10 single point (13 atoms, 243 k-points): 13 s on 16 vCPUs (AMD EPYC).", "Together these used 5.1 vCPU-minutes."]}}